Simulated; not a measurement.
{"formula": "Y7Cu2Te2", "space_group": "Imm2", "property": "magnetic moments under pressure", "method": {"name": "r²SCAN, from cells of slightly less and more volume with the shape and atoms relaxed, at 0 K", "program": "dft", "known_error": "In our tests of r²SCAN on three strongly magnetic metals, the net moment's fall with pressure was within 12% of the measured one in two of them, but three times too small in YFe₂, and in 29 crystals whose d ln m/d ln V was 1 or more, another meta-GGA found no magnetic order in half, and typically differed by a factor of two in the rest."}, "notes": ["The values leave out spin–orbit coupling."], "caution": "The crystal's structure or ground state is in some doubt; see the notes after the results.", "structure": {"cell": {"a": 3.96, "b": 15.581, "c": 9.731}, "sites": [["Y", "2a", 0, 0, 0], ["Y", "4d", 0, 0.1271, 0.4163], ["Y", "4d", 0, 0.3135, 0.6163], ["Y", "4d", 0, 0.3563, 0.2631], ["Cu", "4d", 0, 0.2394, 0.9222], ["Te", "2a", 0, 0, 0.6651], ["Te", "2b", 0, 0.5, 0.7603]], "relaxed_in": "r²SCAN", "starting_structure": "a calculated one, made by putting other elements into a structure from the Materials Project or the Crystallography Open Database and relaxing it with the learned potential PET-OMat"}, "values": {"log_moment_slope_with_log_volume": -0.35, "hydrostatic_bulk_modulus_GPa": 60.1}, "ground_state": {"method": "r²SCAN", "program": "dft", "energy_above_hull_meV_per_atom": 0, "magnetic_order": "antiferromagnetic", "kind_of_order_is_decided_in_this_method": false}, "notes_on_the_results": {"notes": ["With 2% less and more volume (steps of 0.02 in ln V), and the shape and atoms relaxed, in the same magnetic order, the pressure changes by +1.25 and −1.15 GPa, which is a bulk modulus of 60.1 GPa. Each 1% of volume changes a by 0.33%, b by 0.28% and c by 0.39%.", "The integral of the spin density's size, which is 0.26 μB per atom, changes by +0.96% when squeezed and by −0.43% when stretched, so d ln m/d ln V is −0.35.", "The remaining notes are on the crystal's structure and ground state.", "The magnetic order is undecided, since the lowest states are too close to rank with confidence. DFT often gives a metal weak moments that the real one lacks, so this one's may not be real.", "In its magnetic order, a distortion shifts atoms by up to 0.01 Å, which is averaged out in the structure that is given."]}, "run_times": {"this_property": ["r²SCAN relaxation in a fixed cell, 9 runs (22 atoms, 225 k-points, spin-polarised): from 4.4 min (3 steps) to 7.5 min (4 steps) on 16 vCPUs, summing to 56 min."]}}